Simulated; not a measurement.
{"formula": "Bi2NiMnO6", "space_group": "C2/c", "property": "electric field gradients and quadrupole couplings", "method": {"name": "r²SCAN+U (U = 2.4 eV on Ni and 1.7 eV on Mn)", "program": "our DFT code", "known_error": "In our tests on 74 crystals, none a known magnet or with a U, 83 quadrupole couplings lay typically 10% from the measured ones, but small ones can be far off, and in four salts with nearly degenerate d orbitals Fe's Mössbauer splittings were mostly 1.6 to 3 times too large."}, "notes": ["The gradients are for atoms at rest. Vzz is the tensor's principal value of largest size. A coupling is the size of eQVzz/h, for the isotope's tabulated quadrupole moment Q (Stone, IAEA, INDC(NDS)-0833, 2021, and for Bi arXiv:2503.19488). A site's number counts its element's sites in the structure's order. The gradients are calculated with harder PAW data than usual, which can change the gradients at elements other than Bi by about a tenth.", "Spin–orbit coupling is left out, which can move the gradients at and beside Bi. In our tests it moved some heavy elements' by next to nothing, and Bi's in Bi₂Se₃ by over half.", "The gradient at Ni is less sure than the known error says. In our repeats of gradients over 0.3 × 10²¹ V/m² that passed our other checks, our DFT code's and VASP's sizes differed by over a quarter at 17 of 48 sites of Ni and 12 of 44 of Ir, against 4% of all others.", "The gradients are those of the magnetic state, whose order, uneven filling of the orbitals or slight distortion can give a site a gradient or an asymmetry that the structure's symmetry forbids. Where it makes a site's atoms differ, the largest is given. An NQR line leaves out the hyperfine field of that order, which would split it.", "The remaining notes are on the crystal's structure and ground state.", "In our tests on oxides, the gap in r²SCAN with a U missed measured ones by 0.5 eV on average, and was about as often too wide as too narrow.", "r²SCAN+U can choose the wrong magnetic order, or give one to a crystal that really has none."], "caution": "The crystal's structure or ground state is in some doubt; see the notes after the results.", "structure": {"cell": {"a": 9.479, "b": 5.432, "c": 9.583, "beta": 107.8}, "sites": [["Bi", "8f", 0.1324, 0.2206, 0.6248], ["Ni", "4e", 0, 0.2379, 0.25], ["Mn", "4c", 0.25, 0.25, 0], ["O", "8f", 0.0912, 0.1938, 0.0819], ["O", "8f", 0.1512, 0.0382, 0.8426], ["O", "8f", 0.1604, 0.4648, 0.3862]], "relaxed_in": "r²SCAN+U (U = 2.4 eV on Ni and 1.7 eV on Mn)", "starting_structure": "a calculated one from the Materials Project"}, "values": {"sites": {"Bi": {"Vzz_1e21_V_per_m2": -29.9, "asymmetry": 0.18, "Vzz_axis": "at 39° to its shortest bond (to O)", "isotope": "209Bi", "quadrupole_coupling_size_MHz": 305, "highest_NQR_line_MHz": 50.6}, "Ni": {"Vzz_1e21_V_per_m2": -0.95, "asymmetry": 0.16, "isotope": "61Ni", "quadrupole_coupling_size_MHz": 3.72, "highest_NQR_line_MHz": 1.87}, "Mn": {"Vzz_1e21_V_per_m2": -1.89, "asymmetry": 0.63, "isotope": "55Mn", "quadrupole_coupling_size_MHz": 15.1, "highest_NQR_line_MHz": 4.25}, "O1": {"Vzz_1e21_V_per_m2": 5.2, "asymmetry": 0.67, "isotope": "17O", "quadrupole_coupling_size_MHz": 3.22, "highest_NQR_line_MHz": 0.899}, "O2": {"Vzz_1e21_V_per_m2": 5.47, "asymmetry": 0.64, "isotope": "17O", "quadrupole_coupling_size_MHz": 3.38, "highest_NQR_line_MHz": 0.951}, "O3": {"Vzz_1e21_V_per_m2": -6.02, "asymmetry": 0.79, "isotope": "17O", "quadrupole_coupling_size_MHz": 3.73, "highest_NQR_line_MHz": 1.02}}}, "ground_state": {"method": "r²SCAN+U", "program": "our DFT code", "energy_above_hull_meV_per_atom": 15, "magnetic_order": "ferromagnetic"}, "notes_on_the_results": {"notes": ["By Löwdin's projections, Bi's p orbital along the axis of Vzz holds 0.59 electrons, and the two across it 0.53 each on average. These counts move charge from anions to cations, so they compare only between sites with like neighbours, and to about 0.03 electron. In our tests an imbalance of under 0.2 electron followed the gradient poorly.", "The remaining notes are on the crystal's structure and ground state.", "The crystal's relaxation began in space group C2 with 20 atoms in the primitive cell, and ended within 0.03 Å of the higher symmetry of space group C2/c.", "The gap depends on the magnetic order: on the k-points of the final runs in r²SCAN+U, an order with opposed spins at +13.3 meV per Ni or Mn atom has a gap about 0.3 eV wider than the given order's."]}, "run_times": {"this_property": ["Our DFT code, r²SCAN+U single point with electric field gradients (20 atoms, 192 k-points, spin-polarised, 800 eV cutoff): 2.4 min on 16 vCPUs (AMD EPYC).", "Our DFT code, r²SCAN+U single point (20 atoms, 192 k-points, spin-polarised): 84 s on 16 vCPUs (AMD EPYC).", "Together these used 61 vCPU-minutes."]}}